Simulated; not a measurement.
{"formula": "BaCa14La", "space_group": "P4/mmm", "property": "magnetic moments under pressure", "method": {"name": "r²SCAN, from cells of slightly less and more volume with the shape and atoms relaxed, at 0 K", "program": "dft", "known_error": "In our tests of r²SCAN on three strongly magnetic metals, the net moment's fall with pressure was within 12% of the measured one in two of them, but three times too small in YFe₂, and in 29 crystals whose d ln m/d ln V was 1 or more, another meta-GGA found no magnetic order in half, and typically differed by a factor of two in the rest."}, "notes": ["The remaining notes are on the crystal's structure and ground state.", "r²SCAN can give a metal moments that are too large, or that the real one lacks, and can choose the wrong order."], "values": {"log_moment_slope_with_log_volume": 0.33, "hydrostatic_bulk_modulus_GPa": 17.5}, "structure": {"cell": {"a": 8.249, "c": 10.424}, "sites": [["Ba", "1a", 0, 0, 0], ["Ca", "1b", 0, 0, 0.5], ["Ca", "1d", 0.5, 0.5, 0.5], ["Ca", "2e", 0, 0.5, 0.5], ["Ca", "2f", 0, 0.5, 0], ["Ca", "8r", 0.2564, 0.2564, 0.2521], ["La", "1c", 0.5, 0.5, 0]], "relaxed_in": "r²SCAN", "starting_structure": "a calculated one from the Alexandria database"}, "ground_state": {"method": "r²SCAN", "program": "dft", "energy_above_hull_meV_per_atom": 26, "magnetic_order": "antiferromagnetic"}, "notes_on_the_results": {"notes": ["With 2% less and more volume (steps of 0.02 in ln V), and the shape and atoms relaxed, in the same magnetic order, the pressure changes by +0.36 and −0.34 GPa, which is a bulk modulus of 17.5 GPa. Each 1% of volume changes a by 0.30% and c by 0.40%.", "The integral of the spin density's size, which is 0.59 μB per atom, changes by −0.70% when squeezed and by +0.64% when stretched, so d ln m/d ln V is 0.33."]}, "run_times": {"this_property": ["r²SCAN relaxation in a fixed cell, 7 runs (32 atoms, 72 k-points, spin-polarised): from 69 s (1 step) to 3.9 min (2 steps) on 16 vCPUs, summing to 17 min."]}}